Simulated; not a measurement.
{"formula": "Li2PtAu5", "space_group": "I4/mmm", "property": "orbital make-up of the electronic states", "method": {"name": "r²SCAN, with Löwdin's projections of the states", "program": "our DFT code", "known_error": "In our tests on 61 crystals, our DFT code and VASP agreed within 0.05 eV on a centre and 1 point on a share nine times in ten, but another choice of orbitals often changes a share by 10 to 60% of itself, and typically moves a centre by 0.1 eV, or by 0.3 for an early metal's d and 0.7 for a metal's p."}, "notes": ["Our DFT code projects the states on free atoms' orbitals, made orthogonal by Löwdin's method, and our own script averages over energy, so counts and shares are approximate.", "A shell's centre is the mean energy of the middle 80% of its filled states, over all its element's atoms, and its marks are the means around their 10% and 90% points. Its count includes its share of the bonds, so a formally empty shell has one too.", "Energies are from the Fermi level, and states are counted down to −12 eV. A shell may have gaps between its marks, so its centre is a mean and needn't be a level. Weight in a distant band can pull a mark far out, and the centre too.", "Densities of states are of both spins, and are converged to about 5%, except beside narrow peaks and in dips. Those at the Fermi level are averaged over about 0.1 eV, so beside a steep edge they take in its tail.", "These states are calculated without spin–orbit coupling, which would split Au 5d and Pt 5d."], "caution": "Some of these results are doubtful; see the notes after them.", "structure": {"cell": {"a": 5.663, "c": 7.935}, "sites": [["Li", "4c", 0, 0.5, 0], ["Pt", "2a", 0, 0, 0], ["Au", "2b", 0, 0, 0.5], ["Au", "8f", 0.25, 0.25, 0.25]], "relaxed_in": "r²SCAN", "starting_structure": "a calculated one from the Alexandria database"}, "values": {"filled_shells": {"Pt 5d": {"electrons_per_atom": 9.3, "centre_eV": -2.43, "lower_mark_eV": -5.3, "upper_mark_eV": -1.1}, "Au 5d": {"electrons_per_atom": 9.7, "centre_eV": -4.41, "lower_mark_eV": -6.1, "upper_mark_eV": -2.3}}, "states_at_the_fermi_level_per_eV_per_atom": 0.22, "mean_states_per_eV_per_atom_in_ranges_from_the_fermi_level": {"−1.5 to 0 eV": 0.43, "−0.3 to 0 eV": 0.29, "0 to 0.3 eV": 0.19, "0 to 1.5 eV": 0.25}, "shares_at_the_fermi_level_percent": {"Pt 5d": 15, "Au 5d": 15, "the rest": 70}, "states_at_the_fermi_level_per_eV_per_atom_of_its_element": {"Pt 5d": 0.27, "Au 5d": 0.054}}, "ground_state": {"method": "r²SCAN", "program": "our DFT code", "energy_above_hull_meV_per_atom": 1, "magnetic_order": "none"}, "notes_on_the_results": {"notes": ["Within 1.5 eV of the Fermi level the density of states, per eV and atom and averaged over about 0.1 eV, is highest (0.92) at the lower end of that range. Within 1.5 eV of the Fermi level it is lowest (0.17) at +0.60 eV.", "The rest of the states lies in shells that aren't named, such as most elements' outer s, or in no orbital, as between the atoms. At the Fermi level it is so large that the named shells are a poor description. Most metals' empty p shells aren't projected on, so their neighbours' counts and shares take in part of that weight."]}, "run_times": {"this_property": ["Our DFT code, r²SCAN single point with density of states (8 atoms, 9×9×9 k-mesh, 16×16×16 k-mesh for the density of states): 29 s on 16 vCPUs (Intel Xeon)."]}}